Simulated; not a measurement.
{"material": "amorphous SiO₂/largely crystalline HfO₂ with an oxide layer of 75% Sc and 25% Gd", "family": "dipole layers between amorphous silica and largely crystalline hafnia", "design": {"dopant": "Sc", "codopant": "Gd", "share": 25}, "added_cations_1e14_per_cm2": {"Gd": 1.81, "Sc": 5.44}, "method": "Learned potentials made this structure. NEP89 quenched the two films, and PET-MAD relaxed them, and then, with every mass set to 25 u, melted the middle of the stack at 5000 K, held it at 3200 K for 4.5 ps, cooled it to 1400 K in 9 ps and then to 100 K, and relaxed it. r²SCAN in VASP at 420 eV (PAW, Γ point, dipole correction) then relaxed it for up to 12 steps, towards 0.12 eV/Å. Atoms tagged 0 stayed where the potentials put them, and those tagged 2 moved as one body. A threshold shift is the vacuum step of a blank, which is the same stack with a layer of HfO₂, less this stack's. The learned potential is poor for open 4f shells, so it melted Y in place of Gd, and only the DFT relaxation tells the two apart. There Gd is trivalent, with its 4f electrons held in the core, so their levels are left out of the gap. Our DFT code has no PAW file of Eu, Gd or Yb with 4f in the core, so VASP calculated these cells. The undoped ones are our DFT code's.", "check_against_measurements": "This method missed its check: for six elements, differences between mean shifts were 0.32 V off, where 0.25 was allowed and predicting no change gives 0.44. That supports a large change's direction, and not its size. The other quantities are unchecked. Measured with Gd alone, in other stacks: about −0.35 V from a cap of unknown dose, though +0.11 V without the gate's silicon overlayer (Caraveo-Frescas et al., Applied Physics Letters, 2012). Measured with Sc alone, in other stacks: −0.05 V for a whole film of its oxide, with fixed charge taken out (Adachi et al., ECS Transactions 11(4), 157, 2007).", "limits": "There is no silicon channel, gate metal or fixed charge, and the layer was put at the interface by hand. The potentials have no explicit long-range electrostatics. PET-MAD's energies favour large dipoles more than r²SCAN's do, so it probably exaggerates differences between layers. The slab's free faces can set its gap. The melt's height is fixed by an assumed volume for each oxide, which the added thickness mostly repeats.", "note": "This is one small glass. Its step scatters from glass to glass by 0.6 to 1.2 V, depending on the layer, so only the mean of many is a prediction. A state's shares are of its weight inside VASP's PAW spheres, and another division would give other shares.", "zero_of_the_shifts": "The blank only adds HfO₂ to HfO₂, which should shift nothing, yet its vacuum step lies 0.26 ± 0.05 V from that of the stack with no layer, for an unknown cause. So the zero of these shifts is unsure by about that much, and those from the blank were mostly more negative than the measured ones.", "threshold_shift_of_all_cells_V": {"mean": -0.302, "standard_error": 0.073, "cells": 128, "mean_from_the_stack_with_no_layer": -0.037}, "r2SCAN": {"vacuum_step_hafnia_less_silica_eV": -1.444, "slab_gap_eV": 4.316, "highest_filled_state_shares": {"O": 0.9, "Si": 0.0, "Hf": 0.02, "Sc": 0.06, "Gd": 0.02}, "lowest_empty_state_shares": {"O": 0.14, "Si": 0.0, "Hf": 0.61, "Sc": 0.19, "Gd": 0.06}, "threshold_shift_V": -0.483, "largest_force_left_eV_per_angstrom": 0.181, "dopants": {"Gd": {"effective_coordination_number": 5.18, "oxygen_bond_angstrom": 2.305, "share_of_its_oxygens_on_Si": 0.5, "share_of_its_oxygens_on_Hf": 0.4}, "Sc": {"effective_coordination_number": 4.57, "oxygen_bond_angstrom": 2.078, "share_of_its_oxygens_on_Si": 0.39, "share_of_its_oxygens_on_Hf": 0.48}}, "Si_O_Si_bridges": 42, "oxygens_on_one_Si": 12, "O_O_bonds": 0}, "structure_from_the_learned_potentials": {"cell_angstrom": [10.5, 10.5, 29.0], "elements": "O O O O Si O O Si Si Si O O Si O O O O Si Si O O O O O Si Si O Si O O O O O Si Si Si O Si Si Si Si O O O O O O Si O O O O O O O O O O Si Si Si O O Si O O Si O O O Si O O O O O Hf O O Hf O O O O Hf O O O O O O O Hf O Hf O Hf O O Hf O O Hf Hf Hf Hf O Hf Hf O O Hf O O Hf O O O O O O Hf Hf O Hf O O O O O Hf Hf Hf O O Hf O Hf O O Hf O O O Sc Gd Gd O O Sc O O Sc O O O O Sc O O Sc Sc O O", "tags": "10110100000110001001000101100101011111111000110110010101111011101001000121111222212212211111221112221112111221121212212121112112121222221221122211111111111111111111", "positions_angstrom": [[2.365, 6.292, 10.54], [8.428, 9.501, 7.574], [1.315, 2.542, 9.709], [8.317, 9.707, 17.825], [6.46, 1.243, 6.098], [8.892, 8.002, 11.993], [7.334, 5.438, 5.815], [0.918, 10.482, 6.612], [5.293, 10.36, 8.342], [8.407, 6.592, 6.273], [3.147, 2.494, 6.181], [10.056, 6.307, 13.637], [7.906, 9.006, 11.166], [2.041, 4.934, 6.151], [6.105, 4.55, 8.064], [6.341, 0.931, 7.69], [5.262, 10.263, 9.951], [0.314, 2.493, 8.424], [7.405, 8.448, 8.27], [2.494, 10.19, 10.029], [0.814, 1.424, 7.334], [8.409, 8.034, 5.442], [5.873, 8.886, 7.881], [4.818, 5.644, 9.736], [0.693, 5.272, 7.019], [5.108, 9.287, 11.249], [3.571, 2.607, 12.453], [3.574, 0.929, 6.226], [9.287, 2.164, 8.818], [4.955, 3.157, 10.381], [3.861, 0.274, 7.702], [2.43, 8.154, 13.247], [2.281, 0.068, 5.714], [1.117, 9.623, 9.43], [3.927, 6.31, 10.876], [9.38, 6.428, 12.165], [6.037, 3.655, 12.772], [0.955, 6.613, 9.85], [9.256, 1.162, 10.17], [9.241, 1.856, 13.064], [2.886, 9.671, 13.181], [7.872, 6.982, 7.765], [10.147, 10.115, 5.663], [5.003, 0.852, 5.428], [6.538, 9.171, 12.02], [0.66, 8.193, 9.991], [0.218, 3.897, 7.683], [4.644, 3.694, 11.941], [5.206, 4.003, 16.453], [9.927, 5.966, 6.248], [1.153, 6.205, 8.246], [8.137, 5.329, 12.251], [7.592, 0.254, 5.437], [4.182, 10.096, 12.282], [3.555, 4.084, 8.191], [8.203, 10.482, 10.512], [4.481, 7.818, 11.047], [9.929, 4.809, 15.908], [10.394, 6.334, 15.255], [6.264, 4.364, 6.433], [7.394, 4.384, 13.342], [0.136, 0.272, 10.119], [10.286, 6.003, 10.857], [4.898, 4.13, 9.105], [9.2, 2.143, 11.459], [6.743, 2.852, 5.983], [3.355, 4.049, 6.566], [4.124, 5.237, 12.109], [0.94, 9.397, 7.816], [4.732, 4.597, 5.877], [8.635, 9.6, 5.965], [7.498, 8.194, 9.842], [4.536, 9.687, 21.757], [3.068, 6.221, 17.949], [0.176, 2.798, 17.784], [9.694, 1.084, 16.051], [9.622, 4.569, 18.178], [7.305, 0.94, 23.517], [2.007, 9.685, 21.551], [0.765, 2.687, 23.139], [7.304, 7.943, 23.528], [5.845, 4.312, 19.411], [7.304, 4.436, 23.523], [4.861, 4.441, 23.565], [6.972, 9.738, 19.342], [4.861, 7.935, 23.568], [4.54, 2.689, 21.752], [8.379, 7.922, 19.806], [8.402, 0.969, 19.824], [8.392, 4.494, 19.863], [3.101, 4.494, 19.936], [8.963, 0.324, 13.426], [6.01, 2.688, 23.146], [9.783, 9.686, 21.76], [4.292, 4.544, 18.078], [5.626, 6.309, 17.886], [7.076, 2.714, 19.498], [4.863, 0.939, 23.568], [7.256, 6.196, 21.568], [6.008, 9.687, 23.149], [3.456, 9.906, 14.741], [0.246, 6.214, 18.005], [0.135, 2.861, 15.578], [0.76, 6.188, 23.142], [1.788, 2.722, 19.45], [1.741, 9.694, 19.424], [0.605, 7.974, 19.666], [3.422, 7.937, 22.037], [6.004, 6.188, 23.149], [0.588, 4.416, 19.644], [7.017, 0.506, 15.34], [8.669, 7.939, 22.05], [3.042, 9.574, 17.858], [7.254, 9.689, 21.564], [6.978, 6.24, 19.44], [4.539, 6.189, 21.749], [10.117, 4.441, 23.57], [8.158, 6.205, 17.774], [2.058, 7.94, 23.515], [3.132, 7.936, 19.911], [9.785, 6.191, 21.756], [1.712, 6.196, 19.478], [9.687, 0.855, 18.097], [3.127, 0.865, 19.904], [3.425, 4.438, 22.034], [0.643, 0.99, 19.538], [5.857, 8.009, 19.693], [2.011, 2.69, 21.551], [8.009, 2.857, 17.693], [2.058, 4.434, 23.508], [4.353, 7.942, 18.24], [3.427, 0.938, 22.034], [8.673, 4.439, 22.048], [10.118, 0.939, 23.568], [9.787, 2.691, 21.756], [0.763, 9.685, 23.141], [5.586, 9.595, 17.754], [8.675, 0.938, 22.046], [2.058, 0.935, 23.505], [7.08, 5.116, 14.738], [9.673, 7.964, 18.116], [2.009, 6.194, 21.555], [10.116, 7.936, 23.572], [7.26, 2.693, 21.562], [2.773, 7.815, 15.188], [6.699, 2.608, 15.856], [3.274, 1.703, 14.503], [8.167, 2.965, 13.824], [5.9, 1.126, 19.224], [2.163, 1.358, 11.044], [1.92, 0.444, 12.927], [4.585, 7.707, 16.023], [5.503, 9.726, 15.701], [3.267, 2.732, 18.089], [4.76, 1.268, 16.128], [1.482, 6.439, 15.434], [0.125, 2.466, 13.627], [4.204, 0.85, 18.089], [0.314, 9.671, 17.85], [7.07, 8.386, 15.358], [6.587, 6.611, 16.034], [8.562, 9.88, 15.158], [9.687, 7.65, 15.959], [2.004, 2.82, 15.63]]}, "structure_after_r2SCAN": {"cell_angstrom": [10.5, 10.5, 29.0], "elements": "O O O O Si O O Si Si Si O O Si O O O O Si Si O O O O O Si Si O Si O O O O O Si Si Si O Si Si Si Si O O O O O O Si O O O O O O O O O O Si Si Si O O Si O O Si O O O Si O O O O O Hf O O Hf O O O O Hf O O O O O O O Hf O Hf O Hf O O Hf O O Hf Hf Hf Hf O Hf Hf O O Hf O O Hf O O O O O O Hf Hf O Hf O O O O O Hf Hf Hf O O Hf O Hf O O Hf O O O Sc Gd Gd O O Sc O O Sc O O O O Sc O O Sc Sc O O", "tags": "10110100000110001001000101100101011111111000110110010101111011101001000121111222212212211111221112221112111221121212212121112112121222221221122211111111111111111111", "positions_angstrom": [[2.348, 6.204, 10.574], [8.428, 9.501, 7.574], [1.339, 2.558, 9.677], [7.869, 10.22, 17.596], [6.46, 1.243, 6.098], [8.891, 8.175, 11.918], [7.334, 5.438, 5.815], [0.918, 10.482, 6.612], [5.293, 10.36, 8.342], [8.407, 6.592, 6.273], [3.147, 2.494, 6.181], [9.827, 6.454, 13.554], [7.837, 9.136, 11.151], [2.041, 4.934, 6.151], [6.105, 4.55, 8.064], [6.341, 0.931, 7.69], [5.219, 10.296, 9.953], [0.314, 2.493, 8.424], [7.405, 8.448, 8.27], [2.509, 10.212, 9.938], [0.814, 1.424, 7.334], [8.409, 8.034, 5.442], [5.873, 8.886, 7.881], [4.809, 5.644, 9.739], [0.693, 5.272, 7.019], [5.03, 9.325, 11.256], [3.544, 2.705, 12.465], [3.574, 0.929, 6.226], [9.287, 2.164, 8.818], [4.925, 3.158, 10.396], [3.861, 0.274, 7.702], [2.191, 8.357, 13.129], [2.281, 0.068, 5.714], [1.11, 9.633, 9.419], [3.918, 6.323, 10.877], [9.272, 6.581, 12.042], [6.082, 3.634, 12.786], [0.967, 6.611, 9.849], [9.264, 1.188, 10.165], [9.263, 1.978, 13.026], [2.664, 9.869, 13.021], [7.872, 6.982, 7.765], [10.147, 10.115, 5.663], [5.003, 0.852, 5.428], [6.464, 9.218, 12.01], [0.757, 8.192, 10.009], [0.218, 3.897, 7.683], [4.672, 3.732, 11.965], [4.862, 4.727, 16.255], [9.927, 5.966, 6.248], [1.153, 6.205, 8.246], [7.975, 5.533, 12.06], [7.592, 0.254, 5.437], [4.098, 10.151, 12.283], [3.555, 4.084, 8.191], [8.103, 10.623, 10.538], [4.415, 7.851, 11.038], [9.471, 5.283, 15.844], [10.027, 6.737, 15.164], [6.264, 4.364, 6.433], [7.381, 4.588, 13.233], [0.054, 0.218, 10.022], [10.229, 6.066, 10.812], [4.898, 4.13, 9.105], [9.312, 2.218, 11.424], [6.743, 2.852, 5.983], [3.355, 4.049, 6.566], [4.208, 5.288, 12.13], [0.94, 9.397, 7.816], [4.732, 4.597, 5.877], [8.635, 9.6, 5.965], [7.482, 8.271, 9.843], [4.057, 10.253, 21.522], [2.615, 6.795, 17.748], [-0.299, 3.3, 17.62], [9.227, 1.578, 15.933], [9.158, 5.08, 18.003], [6.826, 1.506, 23.282], [1.528, 10.251, 21.316], [0.286, 3.253, 22.904], [6.826, 8.509, 23.294], [5.38, 4.839, 19.194], [6.826, 5.002, 23.288], [4.383, 5.007, 23.331], [6.514, 10.291, 19.108], [4.383, 8.501, 23.333], [4.062, 3.255, 21.517], [7.928, 8.459, 19.584], [7.934, 1.512, 19.61], [7.92, 5.042, 19.664], [2.639, 5.072, 19.713], [8.755, 0.516, 13.395], [5.531, 3.254, 22.911], [9.305, 10.252, 21.525], [3.836, 5.118, 17.874], [5.158, 6.855, 17.769], [6.607, 3.267, 19.273], [4.384, 1.505, 23.333], [6.777, 6.762, 21.333], [5.53, 10.253, 22.914], [2.976, 10.247, 14.611], [-0.238, 6.742, 17.854], [-0.343, 3.351, 15.464], [0.281, 6.754, 22.907], [1.346, 3.26, 19.224], [1.295, 10.235, 19.204], [0.158, 8.522, 19.456], [2.943, 8.503, 21.802], [5.526, 6.754, 22.914], [0.148, 4.938, 19.433], [6.563, 0.918, 15.102], [8.19, 8.505, 21.816], [2.587, 10.099, 17.639], [6.776, 10.255, 21.329], [6.53, 6.787, 19.239], [4.06, 6.755, 21.514], [9.638, 5.007, 23.335], [7.686, 6.704, 17.566], [1.579, 8.506, 23.28], [2.677, 8.5, 19.701], [9.306, 6.757, 21.521], [1.255, 6.735, 19.262], [9.235, 1.382, 17.934], [2.666, 1.415, 19.675], [2.946, 5.004, 21.799], [0.206, 1.528, 19.338], [5.418, 8.584, 19.498], [1.533, 3.256, 21.316], [7.535, 3.404, 17.488], [1.58, 5.0, 23.273], [3.921, 8.495, 18.063], [2.948, 1.504, 21.799], [8.194, 5.005, 21.814], [9.639, 1.505, 23.334], [9.309, 3.257, 21.521], [0.285, 10.251, 22.906], [5.135, 10.135, 17.543], [8.196, 1.504, 21.811], [1.579, 1.501, 23.27], [6.894, 5.335, 14.569], [9.238, 8.49, 17.936], [1.53, 6.76, 21.32], [9.637, 8.502, 23.338], [6.782, 3.259, 21.327], [2.368, 8.168, 15.115], [6.171, 3.08, 15.595], [2.496, 2.052, 14.356], [8.381, 3.322, 13.73], [5.461, 1.671, 18.977], [2.438, 1.458, 10.847], [1.733, 0.594, 12.537], [4.183, 8.149, 15.883], [5.073, 10.146, 15.471], [2.87, 3.297, 17.911], [4.245, 1.782, 15.88], [1.106, 6.773, 15.394], [0.177, 2.408, 13.701], [3.76, 1.381, 17.848], [-0.144, 10.199, 17.663], [6.643, 8.733, 15.292], [6.117, 6.892, 15.877], [8.124, 10.24, 15.147], [9.342, 8.122, 15.755], [1.523, 3.437, 15.619]]}, "run_times": ["melt and quench of 2 cells with the learned potential PET-MAD, 64 runs (164 atoms): 2,049 to 6,253 s each on 4 vCPUs (AMD EPYC, Intel Xeon).", "r²SCAN relaxation in VASP, 128 runs (164 atoms): 1,185 to 4,456 s each on 16 vCPUs (AMD EPYC, Intel Xeon).", "HSE06 single point in VASP, 4 runs (164 atoms): 1,251 to 1,996 s each on 16 vCPUs (AMD EPYC, Intel Xeon)."]}